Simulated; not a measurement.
{"formula": "ScNi2Si2", "space_group": "I4/mmm", "property": "electron–phonon coupling and superconductivity", "method": {"name": "Harmonic phonons and their coupling to the electrons by linear response in r²SCAN, without spin–orbit coupling, and then the isotropic Eliashberg equations, with an assumed μ* of 0.13, the conventional value (arXiv:cond-mat/9604124), which we take at the phonons' root mean square energy", "program": "dft", "known_error": "In our tests on 39 superconductors it gave 0.3 to 5.5 times the measured transition temperature, and typically 1.3 times, on 20 its λ was typically 1.5 times the value inferred from experiment, and a few metals that hardly superconduct, or don't, got transitions of up to 12 K."}, "notes": ["The mesh of phonons stands for a supercell 11 Å wide. The electrons' smearing of 0.4 eV, with which the phonons were calculated, can hide a weak charge-density wave. For the sums over the Fermi surface, the phonons and their coupling were interpolated onto a much denser mesh.", "Spin fluctuations are left out, and if they are strong here they would lower the transition, or remove it.", "In our test, V and two compounds of Ni got three to five times their measured transitions, and other crystals that are rich in V, Cr or Ni may too.", "A transition temperature of zero means that none was found down to 0.1 K.", "Our own script gets the gap at 0 K, which is Δ and not 2Δ, from the isotropic transition by Mitrović's fit, the coherence length from that gap, and the penetration depth from λ and the plasma energy, as means over directions for a crystal without defects."], "caution": "Some of these results are doubtful; see the notes after them.", "values": {"electron_phonon_coupling_lambda": 0.35, "lambda_by_the_element_that_moves": {"Sc": 0.08, "Ni": 0.16, "Si": 0.1}, "three_lowest_branches_share_of_lambda_percent": 36, "most_strongly_coupled_share_of_the_zone_that_gives_half_of_lambda_percent": 44, "superconducting_temperature_K": 0.13, "superconducting_temperature_at_other_mu_star_K": {"0.10": 0.42, "0.16": 0}, "superconducting_temperature_anisotropic_K": 0.25, "superconducting_temperature_by_mcmillans_formula_K": 0.15, "superconducting_temperature_by_allen_and_dynes_formula_K": 0.15, "superconducting_gap_meV": 0.02, "london_penetration_depth_nm": 45, "coherence_length_nm": 3500, "sommerfeld_coefficient_with_phonon_enhancement_mJ_per_K2_per_mol_of_formula_units": 11, "states_of_both_spins_at_fermi_level_per_eV_per_atom": 0.67, "plasma_energy_eV": 5.1, "root_mean_square_fermi_speed_1e6_m_per_s": 0.45, "coupling_weighted_logarithmic_mean_phonon_energy_meV": 22, "coupling_weighted_root_mean_square_phonon_energy_meV": 29, "lambda_times_mean_square_phonon_energy_meV2": 290, "phonon_energy_below_which_half_of_lambda_lies_meV": 22, "highest_phonon_energy_meV": 58}, "structure": {"cell": {"a": 3.794, "c": 9.527}, "sites": [["Sc", "2a", 0, 0, 0], ["Ni", "4d", 0, 0.5, 0.25], ["Si", "4e", 0, 0, 0.3782]], "relaxed_in": "r²SCAN", "starting_structure": "a calculated one from the Materials Project"}, "ground_state": {"method": "r²SCAN", "program": "dft", "energy_above_hull_meV_per_atom": 0, "magnetic_order": "none"}, "notes_on_the_results": {"notes": ["The anisotropic transition temperature is from equations that let the gap vary over the Fermi surface, and follow the density of states away from the Fermi level. At a quarter of that temperature, the middle 90% of the states at the Fermi level have gaps of 0.022 to 0.053 meV, a spread of 97% of their mean. With a transition under 1 K, that spread is unsure, and isn't among the values.", "With an eighth of the points on the mesh for the Fermi surface, λ comes out 4% higher, and the transition within 0.1 K. The full mesh's density of states is within 3% of the converged one. The phonons' own mesh wasn't refined. The phonons were calculated directly at none of the wavevectors that would double the primitive cell, so an instability there could be missed."]}, "run_times": {"this_property": ["r²SCAN single point, 2 runs (5 atoms): 3 s (147 k-points) and 8 s (1,600 k-points) on 4 vCPUs.", "r²SCAN relaxation (5 atoms, 576 k-points, 2 steps): 8 s on 4 vCPUs (Intel Xeon Platinum 8488C).", "r²SCAN DFPT electron–phonon coupling with its ground state, Boltzmann resistivity and Eliashberg equations (5 atoms, 9×9×9 k-mesh, 3×3×3 q-mesh, 22×22×22 fine k- and q-mesh): 14 min on 60 vCPUs (AMD EPYC).", "Together these used 14 vCPU-hours."]}}